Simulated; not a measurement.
{"formula": "Rh2GaAl8", "space_group": "C2/m", "property": "relaxed structure and formation energy", "method": {"name": "r²SCAN", "program": "dft", "known_error": "On alloys and other crystals with few anions or none in our tests, it missed measured formation enthalpies by 0.05 eV per atom and volumes by 1.5% on average. Its competing phases and elements may have used any of our builds. Put on one zero, their energies agreed within 0.13 meV per atom in nine of ten, but about one magnetic run in fifty ended in another state."}, "notes": ["A learned potential took the relaxation's first steps, and DFT finished it. No distortion of lower symmetry was looked for, except any that an order of spins or orbitals brings, so the crystal may be unstable against one.", "The hull is built from a list of measured and predicted phases of these elements, in the same method. Most of those were relaxed by a learned potential and then loosely by DFT, which in a few left the potential's cell as it was.", "In our tests the cohesive energies of 22 transition metals missed by 0.4 eV per atom on average, and a compound carries its elements' errors in proportion.", "The states at the Fermi level are averaged over about 0.1 eV.", "A label such as Al1 counts that element's sites, in the structure's order.", "The formation energy is relative to fcc Rh, α-Ga and fcc Al.", "Our list of phases has no other structure of this formula, so none was compared."], "structure": {"cell": {"a": 6.962, "b": 13.875, "c": 4.752, "beta": 132.38}, "sites": [["Rh", "4g", 0, 0.341, 0], ["Ga", "2a", 0, 0, 0], ["Al", "4h", 0, 0.1033, 0.5], ["Al", "4i", 0.4477, 0, 0.6988], ["Al", "8j", 0.2461, 0.3168, 0.7505]], "relaxed_in": "r²SCAN", "before_relaxation": {"source": "a calculated one from the Alexandria database", "space_group": "C2/m", "cell": {"a": 6.961, "b": 14.25, "c": 4.76, "beta": 132.4}, "sites": [["Rh", "4g", 0, 0.3421, 0], ["Ga", "2a", 0, 0, 0], ["Al", "4h", 0, 0.1045, 0.5], ["Al", "4i", 0.4522, 0, 0.7032], ["Al", "8j", 0.2469, 0.3146, 0.7502]]}}, "values": {"formation_energy_eV_per_atom": -0.464, "energy_above_hull_meV_per_atom": 50, "cohesive_energy_eV_per_atom": 4.32, "band_gap_eV": 0.0, "states_at_fermi_level_per_eV_per_atom": 0.24, "unenhanced_sommerfeld_coefficient_mJ_per_K2_per_mol_of_atoms": 0.56, "density_g_per_cm3": 4.81, "volume_Å3_per_atom": 15.41, "magnetic_order": "none", "dimensions_of_bonding": 3, "is_polar": false, "nearest_neighbours_Å": {"Al–Al": 2.43, "Rh–Al": 2.52, "Ga–Al": 2.61}, "neighbours": {"Rh": "10 Al at 2.52 to 2.74 Å", "Ga": "12 Al at 2.61 to 3.07 Å [icosahedron]", "Al1": "2 Rh at 2.68 Å, 2 Ga at 2.77 Å and 9 Al at 2.87 to 3.22 Å", "Al2": "8 Al (2 at 2.43 to 2.44 and 6 at 2.95 to 3.19 Å), 2 Rh at 2.52 Å and 2 Ga at 2.61 and 3.07 Å", "Al3": "9 Al at 2.53 to 3.22 Å, 3 Rh (1 at 2.55, 1 at 2.68 and 1 at 2.74 Å) and 1 Ga at 2.86 Å"}, "lowest_mixture_of_other_formulas": [{"formula": "Rh2Al9", "space_group": "P2_1/c", "share_of_atoms": 0.75, "formation_energy_eV_per_atom": -0.517, "structure_is_from": "the Materials Project"}, {"formula": "Rh2Al5", "space_group": "P6_3/mmc", "share_of_atoms": 0.159, "formation_energy_eV_per_atom": -0.797, "structure_is_from": "the Materials Project"}, {"formula": "Ga", "share_of_atoms": 0.091}], "energy_above_that_mixture_meV_per_atom": 50}, "notes_on_the_results": {"notes": ["No moments survive from a start with parallel spins."]}, "run_times": {"relaxation_and_ground_state": ["The learned potential PET-MAD, first guess at the structure, which DFT may not use (11 atoms): 16 s on 4 vCPUs (AMD EPYC).", "r²SCAN single point, 2 runs (11 atoms): 8 s (192 k-points, light settings) and 10 s (60 k-points, spin-polarised) on 4 vCPUs (AMD EPYC).", "r²SCAN single point, 2 runs (11 atoms): 8 s (192 k-points, spin-polarised, light settings) and 9 s (540 k-points) on 16 vCPUs (AMD EPYC).", "r²SCAN relaxation, 2 runs (11 atoms): 14 s (540 k-points, 4 steps) and 15 s (240 k-points, 8 steps) on 16 vCPUs (AMD EPYC).", "r²SCAN single point with band energies (11 atoms, 256 k-points, bands at 348 k-points): 13 s on 16 vCPUs (AMD EPYC).", "Together these used 18 vCPU-minutes."]}}